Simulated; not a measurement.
{"formula": "Na2CdSnSe2S2", "space_group": "C2", "property": "Bader charges", "method": {"name": "r²SCAN+rVV10, with Bader's analysis of the density", "program": "our DFT code", "known_error": "In our tests on over 100 crystals, our DFT code's and VASP's mean charges of an element differed by 0.01 e in the median, and by about 0.3 e at most, in perchlorates, where our DFT code's match a calculation with all the electrons."}, "notes": ["A Bader charge is not an oxidation state: in a salt it's usually smaller, and in an alloy it also counts how the atoms share the space.", "Our own script averages the atoms' charges, and gives any maximum of the density on a bond between two like atoms of a non-metal or metalloid to those atoms.", "The values leave out spin–orbit coupling.", "The remaining notes are on the crystal's structure and ground state.", "The gap in r²SCAN+rVV10 is typically 20 to 30% too narrow, by our tests."], "caution": "The crystal's structure or ground state is in some doubt; see the notes after the results.", "structure": {"cell": {"a": 8.582, "b": 8.531, "c": 6.788, "beta": 128.41}, "sites": [["Na", "2a", 0, 0, 0], ["Na", "2b", 0, 0.2027, 0.5], ["Cd", "2a", 0, 0.458, 0], ["Sn", "2b", 0, 0.6536, 0.5], ["Se", "4c", 0.2189, 0.7623, 0.9426], ["S", "4c", 0.2161, 0.4888, 0.4759]], "relaxed_in": "r²SCAN+rVV10", "starting_structure": "a calculated one from the Open Quantum Materials Database"}, "values": {"mean_charges_e": {"Na": 0.86, "Cd": 0.92, "Sn": 1.45, "Se": -0.97, "S": -1.08}, "mean_basin_volumes_Å3": {"Na": 9.8, "Cd": 18.8, "Sn": 18.5, "Se": 36.3, "S": 32.7}}, "ground_state": {"method": "r²SCAN+rVV10", "program": "our DFT code", "energy_above_hull_meV_per_atom": 36, "magnetic_order": "none"}, "notes_on_the_results": {"notes": ["The remaining notes are on the crystal's structure and ground state.", "The crystal's relaxation moved far from the starting structure."]}, "run_times": {"this_property": ["Our DFT code, r²SCAN+rVV10 single point with Bader charges (8 atoms, 200 k-points): 48 s on 4 vCPUs (Intel Xeon)."]}}